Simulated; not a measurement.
{"formula": "Ag2SiP2", "space_group": "I-42d", "property": "dielectric response", "method": {"name": "r²SCAN perturbation theory, at 0 K", "program": "dft", "known_error": "In our tests against measurements, in r²SCAN, electronic permittivities over 5, in transition metals' compounds, were typically 16% too high (12 crystals), and static ones under 20 in those compounds were 13% off (10, mostly measured at room temperature)."}, "notes": ["In our tests on crystals that have gaps under 1.5 eV and no Pb or Bi, the electronic permittivity was up to 40% off.", "The indices and the reflectance, at normal incidence, hold well below the gap and above the vibrations, and the polarisability is by Clausius and Mossotti's relation. A single permittivity is a mean over directions, and the single index and the reflectance follow from the mean electronic permittivity. The principal indices are listed lowest first, and the birefringence is their spread.", "Tensors have x along a and y in the plane of a and b, and a Born tensor is that of the atom at its site's listed position, with a row for each direction of the field.", "The listed frequencies are harmonic, at Γ and transverse, with each degenerate set given once. Stability away from Γ wasn't calculated.", "The static permittivity is for a cell that keeps its shape, so it leaves out any part from a piezoelectric strain."], "caution": "Some of these results are doubtful; see the notes after them.", "structure": {"cell": {"a": 6.562, "c": 8.524}, "sites": [["Ag", "8d", 0.4483, 0.25, 0.125], ["Si", "4a", 0, 0, 0], ["P", "8d", 0.8302, 0.25, 0.125]], "relaxed_in": "r²SCAN", "starting_structure": "a calculated one from the Materials Project"}, "values": {"static_permittivity": 14.2, "electronic_permittivity": 12.4, "ionic_permittivity": 1.76, "refractive_index": 3.53, "principal_refractive_indices": [3.522, 3.532, 3.532], "birefringence": 0.01, "reflectance_below_the_gap": 0.312, "electronic_polarisability_Å3_per_formula_unit": 17.4, "static_permittivity_tensor": [[14.2, 0, 0], [0, 14.2, 0], [0, 0, 14.2]], "electronic_permittivity_tensor": [[12.5, 0, 0], [0, 12.5, 0], [0, 0, 12.4]], "born_charges_e": [{"site": "Ag", "mean": 0.65, "tensor": [[0.76, 0, 0], [0, 0.36, 0.12], [0, 0.21, 0.84]]}, {"site": "Si", "mean": 2.51, "tensor": [[2.8, 0.14, 0], [-0.14, 2.8, 0], [0, 0, 1.93]]}, {"site": "P", "mean": -1.91, "tensor": [[-1.63, 0, 0], [0, -2.29, -0.32], [0, -0.5, -1.8]]}], "infrared_active_frequencies_cm-1": [41, 50, 99, 127, 140, 232, 254, 260, 460, 469, 509], "permittivity_that_each_adds": [0.0, 0.17, 0.0, 0.02, 0.03, 0.05, 0.39, 0.18, 0.19, 0.16, 0.55], "other_optical_frequencies_cm-1": [46, 59, 96, 97, 262, 285, 320, 388, 411], "highest_polar_longitudinal_frequency_cm-1": 527}, "ground_state": {"method": "r²SCAN", "program": "dft", "energy_above_hull_meV_per_atom": 0, "magnetic_order": "none"}, "notes_on_the_results": {"notes": ["The k-mesh may be coarse for the vibrations. It wasn't refined further, since a small error in their forces would change the static permittivity by under 4%.", "The least direct gap is only 0.38 eV in r²SCAN, whose gaps are usually too narrow, so the electronic permittivity and the figures that grow with it may be too large. In our tests r²SCAN's ε∞ was 7% above measurement in GaAs, but 29% in Cu₂O, whose band edge has d states.", "Of the 1.76 that the ions add to the mean permittivity, 0.55 comes from the vibration at 509 cm⁻¹ (kinetic energy 52% Si and 48% P), 0.39 from that at 254 cm⁻¹ (85% P) and 0.19 from that at 460 cm⁻¹ (63% P and 37% Si). The lowest vibration that adds 0.1 or more is at 50 cm⁻¹ (89% Ag), and adds 0.17. The polar vibrations' mean frequency, weighted by what each adds and taken over inverse squares, is 143 cm⁻¹.", "The lowest optical vibration's kinetic energy is 97% Ag, and the highest one's 52% Si and 48% P.", "The remaining notes are on the crystal's structure and ground state.", "In r²SCAN, a gap as narrow as this crystal's is often half the real one, or less."]}, "run_times": {"this_property": ["r²SCAN DFPT Γ-point phonons, permittivity and Born charges with their ground state (10 atoms, 192 k-points, further k-points of its own for the field's response): 76 s on 16 vCPUs (AMD EPYC)."]}}